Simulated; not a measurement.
{"formula": "DyAl3Cl12", "space_group": "P3_112", "property": "point defect", "of": {"defect": "Dy on Al's site", "site": ["Al", "3b", 0.9286, 0.0714, "5/6"]}, "method": {"name": "r²SCAN+rVV10 supercell at one k-point, searched from several starting structures in PBEsol, corrected for its size, and set against HSE06's band edges, with the 4f electrons of Dy held in the core, as many as Dy³⁺ has", "program": "VASP 6.6.1, with our DFT code for the band edges and the permittivity, and pydefect 0.10.1 for the correction", "known_error": "This sort of defect wasn't checked systematically, but donors' levels deeper than 0.1 eV were 0.4 eV from measured ones on average, and anion vacancies' 0.6 eV; any level at which the 4f shell of Dy gains or loses an electron is missing, and so is any charge that needs one; formation energies were 0.5 eV off for Schottky and Frenkel pairs, nearly all in halides, and a like calculation of neutral oxygen vacancies was 0.8 eV off."}, "notes": ["An electron that might trap itself beside it wasn't sought. Only the nearest neighbours are listed, so longer bonds may be left out.", "The remaining notes are on the crystal's structure and ground state.", "Dy is calculated as trivalent, with its 4f electrons held in the core, so their moment and levels are left out. Its PAW file is pslibrary's, regenerated with an added f projector that was set by agreement with VASP.", "The gap in r²SCAN+rVV10 is usually too narrow, but the 4f levels that are left out, above all Pr's and Tb's, can really lie inside a wide gap, and make the real one narrower still."], "caution": "Some of these results are doubtful; see the notes after them.", "structure": {"cell": {"a": 10.331, "c": 15.305}, "sites": [["Dy", "3a", 0.1689, 0.8311, "1/3"], ["Al", "3b", 0.9286, 0.0714, "5/6"], ["Al", "6c", 0.0305, 0.4434, 0.2653], ["Cl", "6c", 0.0092, 0.1754, 0.5147], ["Cl", "6c", 0.0208, 0.4775, 0.6087], ["Cl", "6c", 0.1589, 0.3401, 0.2846], ["Cl", "6c", 0.1616, 0.5028, 0.8041], ["Cl", "6c", 0.2796, 0.1297, 0.3849], ["Cl", "6c", 0.5007, 0.1808, 0.8753]], "relaxed_in": "r²SCAN+rVV10", "starting_structure": "a measured one from the Crystallography Open Database"}, "values": {"stable_charges": null, "transition_levels": null, "formation_energy_with_fermi_level_at_valence_band_top_eV": null, "formation_energy_with_fermi_level_in_mid_gap_eV": null}, "ground_state": {"method": "r²SCAN+rVV10", "program": "our DFT code", "energy_above_hull_meV_per_atom": 39, "magnetic_order_without_4f_moments": "none"}, "notes_on_the_results": {"notes": ["Charges from +2 to −2 were calculated, in a supercell of 48 atoms whose images lie 10.3 Å apart. There, at one mean-value k-point, away from Γ, VASP relaxed 15 defect structures with PBEsol, and then, with r²SCAN+rVV10, the best at each charge that the defect held. A relaxation stops, often at its first step in the second functional, once it is predicted to gain under 4 meV more in the first or 8 meV in the second, and that gain is counted. One that runs out of steps may have up to 50 meV left. The size correction (after Kumagai and Oba) uses a static permittivity taken as 3.9. In our DFT code's perturbation theory with r²SCAN a polar vibration is too near zero in frequency to fix the permittivity, and that vibration is taken as real and very soft. Of two sites it is on the one that is lowest at a charge of 0, by 0.20 eV in PBEsol. Its other charges were started only there, and on another site its levels may differ.", "The band edges are HSE06's, by our DFT code, 5.7 eV apart. Aligned by the mean electrostatic potential, HSE06's valence-band top lies 0.61 eV below r²SCAN+rVV10's, and its conduction-band bottom 0.33 eV above r²SCAN+rVV10's, whose gap is 4.76 eV with the supercell's settings. The 4f electrons of Dy are held in the core, so any band edge, level or trapping that they would bring is left out. Unless it is said below, a deep level stays put while those edges move, so its depth changes by that edge's shift.", "The defect's levels aren't settled, since at a charge of +2, +1 and −2 the whole cell rearranged. Started from the same rearrangement, the perfect supercell gains nothing that matters in PBEsol, so the rearrangement is the defect's own, and reaches too far for this cell.", "The study goes on without counting those runs of the defect, so none of the numbers below is settled. That leaves no calculated state at a charge of +2 and −2, though one there may be stable. It may lie far lower, so any formation energy below may be far too high, and any charge beyond those that were calculated is a guess. As the Fermi level rises through the gap, the defect's charge goes from +1 to 0. (+1/0) lies 0.98 eV above the valence-band top and 4.72 eV below the conduction-band bottom: its hole traps itself on a pair of Cl that were 3.37 Å apart. That comes from the closed shell's own orbital, counted from the band edge, which avoids the self-interaction that spreads such a carrier. This level moves with that edge, so HSE06's shift is no part of its depth. This study doesn't try the perfect crystal, which may trap a hole as deeply by itself.", "At a charge of 0, it has 6 Cl at 2.57 to 2.94 Å, where Al had 4 Cl at 2.15 Å, and lies 1.2 Å off the site, and 2 Cl atoms have moved 0.7 to 0.9 Å off their sites. At a charge of +1 the defect has the trapped hole. It is shared by two Cl, which close from 3.37 to 2.66 Å and hold 47% and 41% of its orbital.", "Formation energy, not settled: 0.89 eV with the Fermi level in mid-gap (−0.09 eV at the valence-band top and 0.89 eV at the conduction-band bottom), under the conditions of growth that favour the defect most, with chemical potentials, counted from the elements at 0 K, of −3.45 eV for Dy and 0.00 eV for Al, in equilibrium with solid AlCl₃ from the Materials Project and solid DyCl₃ from the Materials Project. Where the energy is below zero, the defect would form until it had moved the Fermi level. The competing phases have Dy only as trivalent, so a real phase with another valence could raise the defect's least cost. These energies put the crystal 39 meV per atom above its competing phases of other formulas, so it is taken as level with them, which narrows the chemical potentials' range or fixes them.", "At a charge of +1 the defect can capture an electron from the conduction-band bottom, which frees 4.72 eV. Its luminescence isn't settled, since its levels aren't, so these numbers are only for information. The atoms then move, by 8.3 amu^½ Å in mass-weighted distance, and give 1.57 eV to phonons, so the emission peaks at 3.16 eV. Of that relaxation, 0.23 eV is the correction for the cell's size, mostly for the ions' polarisation beyond it. The motion and its forces are only those within the cell. By the forces that set off that motion, the phonons' mean energy is 33 meV, and so the Huang–Rhys factor is 47. That makes the band 0.54 eV wide at half its height in the cold, and 0.71 eV at 300 K. The two states' parabolas cross 1.6 eV up, which is the classical barrier to capture without light. Any error in HSE06's gap passes into these energies.", "At a charge of +2, 0 and −2 at least one starting structure didn't settle, or rearranged the whole cell, and is left out.", "These further numbers aren't settled. States at a charge of +2, +1 and −2 aren't counted, since the whole cell rearranged. If they are counted, then by r²SCAN+rVV10's own states, at +2, +1, 0, −1 and −2, without the trapped one, (0/−2) lies 0.67 eV below the conduction-band bottom, the uncounted state at a charge of +2 misses being stable by 0.97 eV and the uncounted state at a charge of +1 misses being stable by 0.15 eV. A carrier in a wide orbital is counted from its band edge there, and moves with it from r²SCAN to HSE06. The energy of so spread a hole depends on the cell. At its one k-point, the perfect crystal's highest filled level lies 0.02 eV below the valence-band top.", "The remaining notes are on the crystal's structure and ground state.", "Its volume ends 5% smaller than in the measured structure from which it began. The calculation leaves out thermal and zero-point expansion."]}, "run_times": {"this_property": ["Our DFT code, r²SCAN single point (48 atoms, 12 k-points): 48 s on 4 vCPUs (AMD EPYC).", "Our DFT code, r²SCAN single point (48 atoms, 48 k-points): 26 s on 16 vCPUs (AMD EPYC).", "Our DFT code, r²SCAN single point with band energies, 3 runs (48 atoms): from 18 s (12 k-points, bands at 3 k-points) to 33 s (12 k-points, bands at 18 k-points) on 16 vCPUs (AMD EPYC), summing to 70 s.", "Our DFT code, HSE06 single point (48 atoms, 3 k-points): 2.0 min on 32 vCPUs (AMD EPYC).", "Our DFT code, r²SCAN DFPT Γ-point phonons, permittivity and Born charges with their ground state (48 atoms, 12 k-points): 90 min on 16 vCPUs (AMD EPYC).", "pydefect, finite-size charge corrections, 20 runs: 1 to 3 s each on 4 vCPUs (AMD EPYC), summing to 37 s.", "Its runs, timed or not, include those on the perfect crystal, and any on an element, but not those behind its hull of competing phases."]}}